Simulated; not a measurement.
{"formula": "Pb3GaCl7", "space_group": "C2/m", "property": "band gap", "method": {"name": "HSE06, without phonons or spin–orbit coupling, but for the values that name the coupling", "program": "dft", "known_error": "In our tests on ten halides of Tl or Pb, HSE06 without spin–orbit coupling missed the measured gap by 0.3 eV on average, either way."}, "notes": ["HSE06's band edges were sought on its k-mesh, at points where the ground state's bands lie at or near their edges, and where its own levels pointed to a narrower gap. So a place that symmetry doesn't fix is usually taken from those bands, and is only rough.", "The change that spin–orbit coupling makes to the gap is from HSE06 made self-consistent with it.", "In our tests on five halides of Tl or Pb, HSE06's gap with the coupling was 0.4 to 1.0 eV narrower than the measured one.", "Coordinates of k are in the reciprocal axes of the conventional cell."], "structure": {"cell": {"a": 9.003, "b": 10.738, "c": 6.929, "beta": 110.13}, "sites": [["Ga", "2a", 0, 0, 0], ["Pb", "2b", 0, 0.5, 0], ["Pb", "4h", 0, 0.2668, 0.5], ["Cl", "2c", 0, 0, 0.5], ["Cl", "4i", 0.3341, 0, 0.2843], ["Cl", "8j", 0.1735, 0.2875, 0.2164]], "relaxed_in": "r²SCAN+rVV10", "starting_structure": "a guess, made by putting other elements into a known structure and scaling its cell"}, "values": {"band_gap_eV": 4.0, "gap_type": "indirect", "valence_top_at": "near k = (0.04, 0.78, −0.03)", "conduction_bottom_at": "zone-boundary point k = (0, 0, 0.5)", "least_direct_gap_eV": 4.28, "least_direct_gap_at": "zone-boundary point k = (0, 0, 0.5)", "band_gap_with_spin_orbit_eV": 3.44, "least_direct_gap_with_spin_orbit_eV": 3.73}, "ground_state": {"method": "r²SCAN+rVV10", "program": "dft", "energy_above_hull_meV_per_atom": 121, "band_gap_eV": 3.3, "band_gap_with_spin_orbit_eV": 2.88, "magnetic_order": "none"}, "run_times": {"this_property": ["HSE06 single point with band energies, 2 runs (11 atoms): 19 s (12 k-points, bands at 4 k-points) and 26 s (18 k-points, bands at 9 k-points) on 16 vCPUs (Intel Xeon).", "HSE06+SOC single point with band energies (11 atoms, 12 k-points, bands at 4 k-points): 71 s on 16 vCPUs (Intel Xeon).", "Together these used 31 vCPU-minutes."]}}